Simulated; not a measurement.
{"material": "amorphous B₃₇N₃₂H₃₁ at 2.405 g/cm³", "nominal_atomic_percent": {"B": 37.0, "H": 31.0, "N": 32.0}, "how_its_cells_were_made": "Learned potentials (NEPs) cooled 6 melts of about 128 atoms (starting temperature 3900 to 4000 K) at 8.8 to 560 K/ps, at the stated density. Of several coolings of each, the amorphous one of lowest energy was annealed by the learned potential PET-MAD. The amorphous ones were 5 from NEP89. VASP, in r²SCAN+rVV10 without spin, then relaxed each glass's atoms at 0 K. Springs hindered gas molecules from forming while it was hot, and where there is Si they also hinder any O from bonding to C or H. The density is an input. So fast a quench leaves far more dangling bonds than a real film has, and the composition may really crystallise or unmix.", "remarks": ["Some of these results are doubtful; see the notes after them."], "cell": "Number 1 of 5. One cell's values scatter about the glass's.", "atoms_in_the_cell": {"B": 47, "H": 40, "N": 41}, "structure": {"method": "A learned potential's quench, last relaxed in r²SCAN+rVV10 by our DFT code.", "cubic_cell_side_angstrom": 9.186, "positions_angstrom": {"B": [[5.53, 6.86, 8.82], [6.4, 8.52, 4.21], [2.58, 5.45, 2.36], [8.54, 0.31, 4.59], [4.52, 5.31, 6.96], [6.57, 1.77, 4.78], [6.57, 5.34, 1.39], [0.52, 3.67, 1.51], [1.35, 4.06, 7.01], [2.78, 1.3, 4.15], [6.57, 2.23, 7.3], [6.17, 5.98, 3.79], [6.43, 4.54, 8.16], [4.5, 5.1, 4.28], [0.42, 4.66, 5.68], [3.0, 6.7, 5.61], [0.08, 5.24, 1.99], [3.07, 8.59, 2.49], [6.45, 1.01, 2.33], [2.27, 2.61, 6.78], [1.9, 5.46, 0.06], [4.49, 2.26, 5.69], [4.34, 2.87, 8.31], [5.54, 7.71, 2.14], [3.44, 1.8, 1.51], [0.54, 2.36, 4.88], [0.9, 0.63, 2.77], [9.02, 0.36, 0.61], [8.28, 8.08, 7.88], [6.76, 0.5, 9.0], [8.97, 4.28, 3.21], [4.16, 8.83, 0.33], [6.46, 4.06, 5.59], [1.44, 8.27, 4.6], [3.04, 0.87, 7.37], [6.37, 3.5, 3.07], [1.26, 7.9, 8.84], [1.24, 1.14, 7.83], [0.45, 6.15, 7.28], [6.96, 9.12, 6.47], [2.54, 7.14, 1.7], [1.69, 6.55, 3.25], [6.25, 2.81, 0.67], [4.74, 8.67, 4.57], [3.97, 7.86, 7.22], [1.93, 0.58, 6.24], [8.29, 7.2, 5.5]], "H": [[8.91, 2.37, 5.77], [1.32, 1.33, 1.94], [3.49, 3.16, 3.2], [4.04, 3.14, 5.04], [9.14, 3.42, 0.5], [7.87, 3.98, 3.51], [7.75, 2.4, 7.37], [7.66, 4.04, 5.61], [1.94, 0.46, 0.52], [4.72, 1.35, 3.88], [5.08, 7.18, 5.8], [3.06, 3.6, 0.59], [0.34, 1.93, 7.85], [3.07, 5.11, 9.16], [0.47, 7.95, 1.87], [8.09, 6.8, 1.02], [8.38, 5.47, 0.13], [3.58, 6.35, 8.49], [7.63, 4.49, 8.2], [0.78, 2.74, 2.15], [1.64, 4.07, 4.15], [6.54, 5.88, 6.62], [5.01, 6.33, 4.3], [4.92, 5.06, 0.34], [2.08, 2.74, 2.68], [8.26, 8.68, 2.35], [3.0, 4.61, 5.7], [8.46, 1.91, 3.26], [5.25, 0.53, 7.52], [4.04, 4.38, 7.66], [8.81, 1.51, 0.8], [7.76, 7.05, 3.57], [1.95, 8.62, 5.82], [4.37, 4.5, 2.39], [3.93, 7.12, 3.48], [0.73, 0.48, 6.79], [0.63, 6.95, 2.89], [3.44, 6.2, 1.62], [2.43, 6.87, 6.68], [6.46, 7.2, 8.2]], "N": [[2.98, 2.3, 2.92], [7.18, 0.5, 5.12], [6.4, 1.41, 0.92], [1.19, 0.19, 9.05], [1.5, 4.84, 1.4], [4.26, 7.78, 5.77], [3.72, 5.33, 5.62], [6.03, 6.29, 2.39], [3.63, 2.77, 0.44], [4.21, 1.0, 4.68], [6.02, 2.58, 5.88], [4.29, 8.02, 3.21], [0.34, 7.43, 7.88], [7.15, 7.06, 4.4], [5.85, 3.1, 8.4], [5.95, 4.49, 4.19], [0.01, 8.85, 1.97], [1.19, 5.1, 7.97], [7.55, 7.9, 6.67], [6.26, 0.73, 7.56], [6.43, 2.09, 3.39], [0.66, 3.88, 4.37], [1.89, 1.85, 5.37], [6.0, 5.02, 6.74], [5.12, 7.87, 0.68], [4.33, 6.58, 7.83], [9.17, 1.38, 3.77], [5.83, 5.45, 0.07], [3.69, 4.77, 3.11], [3.77, 2.22, 7.07], [3.74, 8.97, 8.1], [3.56, 0.42, 1.42], [7.93, 8.92, 8.98], [6.49, 8.86, 2.74], [1.93, 6.97, 0.41], [9.02, 5.93, 5.99], [8.15, 5.78, 1.08], [2.07, 0.07, 3.56], [2.07, 6.95, 4.54], [6.39, 3.84, 1.69], [9.18, 8.3, 4.82]]}}, "density": {"method": "It's an input.", "g_per_cm3": 2.41}, "pressure": {"method": "The static pressure at that density, in r²SCAN+rVV10 by our DFT code.", "known_error": "It was within 1.5 GPa of VASP's in 19 films. It depends on the quench, and isn't a prediction of a deposited film's stress.", "caution": "Some of these results are doubtful; see the notes after them.", "gpa": 10.6, "notes_on_the_results": {"caution": ["At this density the quenched network is strongly compressed, so the values below aren't those of a film that is free of stress."]}}, "thermal_conductivity": {"method": "Calculated by the harmonic theory of Allen and Feldman, in r²SCAN+rVV10 without spin, by our plane-wave PAW DFT code. That relaxed the cell's atoms again at its volume, to 0.003 eV/Å, and found its force constants by perturbation theory, at 500 eV and the k-point (¼, ¼, ¼). They were interpolated to 4×4×4 wavevectors, with the long-ranged forces of the Born charges. A mode's diffusivity sums its couplings to the others by the heat flux, and we gave that sum's delta function a Gaussian's standard deviation of 2.4 meV, which is four spacings of the lower half of the modes. The modes have Bose–Einstein statistics, and the structure is frozen at every temperature. Anharmonicity, the long free paths of sound waves, any electrons' heat and a film's interfaces are left out.", "known_error": "It failed its check, and can read far too low. For 17 films of silicon nitride, silicon and carbon at room temperature, it gave a median 0.7 of the measured value, and 0.4 to 1.0 for eight in ten. It told them apart no better than one constant does. Hydrogenated silicon came out at a third of the measured value, and a bulk diamond-like carbon at under a tenth. Three carbon films read 0.8 to 1.5 at room temperature, and 0.4 to 0.9 at 100 K.", "cautions": ["Some of these results are doubtful; see the notes after them."], "at_300_k_w_per_m_k": 1.63, "along_x_y_and_z_at_300_k_w_per_m_k": [1.13, 1.68, 2.09], "by_temperature_w_per_m_k": {"100 K": 0.444, "150 K": 0.794, "200 K": 1.12, "250 K": 1.4, "300 K": 1.63, "400 K": 1.98, "500 K": 2.22, "600 K": 2.37}, "notes_on_the_results": {"cautions": ["In this cell, halving or doubling the Gaussian changes the value at 100 K by 25%."]}}, "dielectric_response": {"method": "Perturbation theory in r²SCAN+rVV10 by our DFT code, on a shifted 2×2×2 mesh, with the ions' part from the harmonic modes at Γ. One soft mode can dominate that part in a cell.", "known_error": "These weren't checked against measurements, and defect levels in a quenched cell's gap can inflate them. In 16 cells the electronic constant was a median 7% above that of a method in VASP, and the static one 11%.", "electronic_dielectric_constant": 4.74, "static_dielectric_constant": 7.49, "mean_born_charges_e": {"B": 1.62, "H": 0.03, "N": -1.89}}, "notes_on_the_results": {"remarks": ["1 of the 6 melts ended with crystallites or stacked layers, and is left out."]}, "run_times": ["r²SCAN+rVV10 relaxation, perturbation theory with a field and Allen–Feldman sums in our DFT code (128 atoms): 495 s on 16 vCPUs (AMD EPYC)."]}